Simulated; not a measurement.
{"formula": "BaPd2As2", "space_group": "P4/nmm", "property": "plasma frequency and Fermi velocity", "method": {"name": "r²SCAN", "program": "The DFT code and BoltzTraP2 26.3.1", "known_error": "In our tests on 28 metals, its plasma frequencies missed the measured ones by 13% in the median and were mostly too high, most of all in the magnets Fe and FeSn, at 1.7 and 2.6 times the measured."}, "notes": ["BoltzTraP2 interpolated the bands from 1575 irreducible k-points. The sums over the Fermi surface are at 300 K, without spin–orbit coupling. The plasma frequency is Drude's, unscreened. All electrons are taken to have one mean free path λ, which isn't calculated. Correlations that make electrons heavier are left out."], "caution": "The crystal's structure or ground state is in some doubt; see the notes after the results.", "values": {"plasma_frequency_eV": 4.07, "rms_fermi_velocity_1e5_m_per_s": 4.86, "resistivity_times_mean_free_path_1e-16_ohm_m2": 16.4, "lowest_plasma_frequency_eV": 1.29, "highest_plasma_frequency_eV": 4.91, "resistivity_times_mean_free_path_along_best_axis_1e-16_ohm_m2": 11.4, "resistivity_times_mean_free_path_along_worst_axis_1e-16_ohm_m2": 126}, "structure": {"origin_choice": 2, "cell": {"a": 4.559, "c": 10.174}, "sites": [["Ba", "2c", 0.25, 0.25, 0.2516], ["Pd", "2a", 0.75, 0.25, 0], ["Pd", "2c", 0.25, 0.25, 0.6144], ["As", "2b", 0.75, 0.25, 0.5], ["As", "2c", 0.25, 0.25, 0.8753]], "relaxed_in": "r²SCAN", "starting_structure": "a calculated one from the Open Quantum Materials Database"}, "ground_state": {"method": "r²SCAN", "program": "dft", "energy_above_hull_meV_per_atom": 16, "magnetic_order": "none"}, "notes_on_the_results": {"notes": ["The plasma frequency is 4.91 eV in the ab plane and 1.29 along c, with a root mean square of 4.07. On their own k-mesh, these sums have 0.57 states per eV and atom at the Fermi level.", "The resistivity times λ is 11.4 × 10⁻¹⁶ Ω m² in the ab plane and 126 along c, with a harmonic mean of 16.4.", "The remaining notes are on the crystal's structure and ground state.", "The crystal lies 16 meV per atom above another structure of this formula, one from the Materials Project in space group I4/mmm."]}, "run_times": {"this_property": ["r²SCAN single point with band energies (10 atoms, 216 k-points, bands at 50 k-points): 28 s on 4 vCPUs (Intel Xeon).", "r²SCAN single point with band energies, 9 runs (10 atoms, 216 k-points): from 16 s (bands at 105 k-points) to 47 s (bands at 605 k-points) on 16 vCPUs, summing to 5.0 min.", "BoltzTraP2, band interpolation and Boltzmann transport, 5 runs (10 atoms, 5 bands): from 4 s (50 irreducible k-points) to 21 s (1,575 irreducible k-points) on 4 vCPUs (AMD EPYC), summing to 43 s.", "Together these used 84 vCPU-minutes."]}}